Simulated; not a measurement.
{"formula": "Sr(AsF6)F", "space_group": "P-1", "property": "Seebeck coefficient against doping and temperature", "of": {"carriers": "electrons"}, "method": {"name": "Boltzmann equation at a constant relaxation time, on HSE06's bands with spin–orbit coupling, as our own script fitted them to its levels and r²SCAN's", "program": "The DFT code and BoltzTraP2 26.3.1", "known_error": "In our only tests with gaps over 1 eV in r²SCAN, on three oxides and TiCoSb, whose gaps reach 2.2 eV, it fell short of all 14 measured coefficients, typically by a third."}, "notes": ["BoltzTraP2 interpolated the bands from 220 k-points that symmetry leaves distinct, and misses further points near the edges by about 1 meV.", "Each mass is that of one parabolic band with as many electrons and the same conductivity or Seebeck coefficient.", "The values without an axis are for grains of all orientations side by side. In so low a symmetry the axes are the conductivity's principal ones, which are found anew at each doping and temperature.", "While one sign of carrier conducts, the coefficient depends on how the relaxation time changes with energy, and not on its length. The second set of values has scattering in proportion to the density of states, which in doped crystals missed measurements by more, nearly always falling short, and sometimes had the wrong sign.", "The highest power factor is sought among the dopings of 10¹⁷ to 10²¹ per cm³ that give the coefficient the carriers' own sign, and leave the Fermi level within 0.5 eV of the gap.", "Doping only moves the Fermi level in the static crystal's bands, which is crude at 10²¹ per cm³. Phonon drag and polarons are left out, and whether the crystal can be so doped or so heated isn't calculated.", "The remaining notes are on the crystal's structure and ground state.", "The gap of a halide in r²SCAN is typically 25 to 35% too narrow, by our tests."], "caution": "The crystal's structure or ground state is in some doubt; see the notes after the results.", "values": {"net_doping_per_cm3": [1e+18, 1e+19, 1e+20, 1e+21], "seebeck_coefficient_microvolt_per_K": {"300 K": [-482, -287, -116, -30], "600 K": [-573, -376, -188, -55], "900 K": [-626, -428, -236, -76]}, "seebeck_coefficient_with_scattering_by_density_of_states_microvolt_per_K": {"300 K": [-429, -237, -79, -7], "600 K": [-518, -322, -138, -13], "900 K": [-568, -371, -180, -24]}, "seebeck_coefficient_by_axis_microvolt_per_K": {"best conducting": {"300 K": [-482, -287, -116, -30], "600 K": [-574, -376, -189, -55], "900 K": [-626, -429, -236, -74]}, "second": {"300 K": [-482, -287, -116, -31], "600 K": [-574, -376, -189, -56], "900 K": [-627, -429, -237, -77]}, "third": {"300 K": [-481, -286, -114, -28], "600 K": [-571, -374, -187, -54], "900 K": [-625, -427, -234, -77]}}, "conductivity_over_relaxation_time_1e18_per_ohm_m_s": {"300 K": [0.03, 0.3, 2.9, 21], "600 K": [0.028, 0.28, 2.7, 20], "900 K": [0.025, 0.25, 2.5, 19]}, "conductivity_over_relaxation_time_by_axis_1e18_per_ohm_m_s": {"best conducting": {"300 K": [0.034, 0.34, 3.3, 25], "600 K": [0.032, 0.32, 3.1, 24], "900 K": [0.029, 0.29, 2.8, 21]}, "second": {"300 K": [0.031, 0.31, 3.0, 23], "600 K": [0.029, 0.29, 2.8, 22], "900 K": [0.026, 0.26, 2.6, 20]}, "third": {"300 K": [0.025, 0.25, 2.4, 17], "600 K": [0.023, 0.23, 2.2, 16], "900 K": [0.021, 0.21, 2.0, 15]}}, "fermi_level_above_the_conduction_band_bottom_eV": {"300 K": [-0.08, -0.02, 0.08, 0.34], "600 K": [-0.22, -0.1, 0.05, 0.32], "900 K": [-0.38, -0.2, 0.0, 0.3]}, "conductivity_mass_in_electron_masses": {"300 K": [0.94, 0.95, 0.98, 1.3], "600 K": [1.0, 1.0, 1.0, 1.4], "900 K": [1.1, 1.1, 1.1, 1.5]}, "seebeck_mass_in_electron_masses": {"300 K": [0.91, 0.91, 0.93, 1.0], "600 K": [0.93, 0.93, 0.93, 0.93], "900 K": [0.93, 0.93, 0.93, 0.87]}, "highest_power_factor_over_relaxation_time_1e10_W_per_m_K2_s": {"300 K": 3.9, "600 K": 10, "900 K": 16}, "doping_at_that_power_factor_per_cm3": {"300 K": 7e+19, "600 K": 2e+20, "900 K": 3e+20}, "seebeck_coefficient_at_that_power_factor_microvolt_per_K": {"300 K": -137, "600 K": -144, "900 K": -157}, "gap_of_these_bands_eV": 6.98}, "structure": {"cell": {"a": 4.654, "b": 7.202, "c": 7.759, "alpha": 104.43, "beta": 84.95, "gamma": 98.4}, "sites": [["Sr", "2i", 0.2399, 0.3203, 0.337], ["As", "2i", 0.3333, 0.1844, 0.8161], ["F", "2i", 0.1051, -0.0289, 0.8239], ["F", "2i", 0.1914, 0.1811, 0.6139], ["F", "2i", 0.0735, 0.3196, 0.9322], ["F", "2i", 0.2549, 0.6012, 0.5863], ["F", "2i", 0.433, 0.6076, 0.2], ["F", "2i", 0.5272, 0.8094, 0.9808], ["F", "2i", 0.4057, -0.0434, 0.2968]], "relaxed_in": "r²SCAN", "starting_structure": "a guess, made by putting other elements into another crystal's structure, and relaxing or resizing it with learned potentials"}, "ground_state": {"method": "r²SCAN", "program": "dft", "energy_above_hull_meV_per_atom": 0, "magnetic_order": "none"}, "notes_on_the_results": {"notes": ["The bands are r²SCAN's, corrected by a fit to HSE06's own levels at 40 k-points. Near the edges the fit misses a point that is left out of it by about 1 meV, on average.", "The bands have a gap of 6.98 eV, against a gap of 5.50 eV in r²SCAN with spin–orbit coupling.", "Within 0.3 eV of their bottom, the conduction bands have minima at Γ (one valley).", "The remaining notes are on the crystal's structure and ground state.", "The crystal's relaxation moved far from the starting structure."]}, "run_times": {"this_property": ["r²SCAN+SOC single point with band energies, 4 runs (18 atoms, 45 k-points): from 20 s (bands at 10 k-points) to 39 s (bands at 87 k-points) on 16 vCPUs, summing to 2.1 min.", "Gaussian-process model of a hybrid's correction to the bands, 3 runs: 2 s each on 4 vCPUs (AMD EPYC), summing to 6 s.", "HSE06+SOC single point with band energies, 2 runs (18 atoms, 18 k-points, light settings): 71 s (bands at 12 k-points) and 2.2 min (bands at 18 k-points) on 16 vCPUs (AMD EPYC).", "BoltzTraP2, band interpolation and Boltzmann transport (18 atoms, 8 bands, 220 irreducible k-points): 4 s on 4 vCPUs (AMD EPYC).", "BoltzTraP2, band interpolation and search for valleys (18 atoms, 8 bands, 220 irreducible k-points): 2 s on 4 vCPUs (AMD EPYC).", "Together these used 87 vCPU-minutes."]}}